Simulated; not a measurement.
{"series": "Monolayers of SnS's type, with Si and Te above, Ge and X below", "what_changes": "the element X", "about": "These values are gathered from the members' own records, and the series may have further members that aren't given here. A pair of members is compared in the methods that have both. The methods disagree on it if two put it in opposite orders, each by more than any stated margin, and it's otherwise too close to tell if one is within that margin. Signs are counted likewise. A percentage is null where the mean size is within the margin. Agreement between methods doesn't show that they're right.", "quantities": [{"quantity": "the size of the polarisation along x, in pC/m", "methods_and_checks": ["Plane-wave PAW DFT in VASP, for free-standing layers with static nuclei, each in its method's own structure. Any values in HSE06 or the RPA are instead single points on the r²SCAN+rVV10 structures. Each layer's type of structure is assumed, and it may never have been made in that form. The layer has two puckered planes, in a rectangular cell of 4 atoms. Its polar shift is the metals' along x (armchair), against the chalcogens that they face across the layer. The barrier is the top of the path over the polar form, with that form's lattice held. A free lattice could instead turn its polar axis by way of the form with the shift along the diagonal, which lies far lower. Polarisations, energies and gaps weren't checked against measurements. r²SCAN+rVV10's polar displacements are 21% off those measured in bulk crystals."], "members": [{"member": "SiGeSeTe (Si and Te above, Ge and Se below)", "note": "In r²SCAN+rVV10, r²SCAN, PBEsol and LDA another form lies lower. In r²SCAN+rVV10, PBEsol and LDA its energies are single points with 20×20 k-points, which is finer than in most cases. Its own record lists a doubt.", "r²SCAN+rVV10": 457.0, "r²SCAN": 479.0, "PBEsol": 327.0, "HSE06": 447.0}, {"member": "SiGeTe₂ (Si and Te above, Ge and Te below)", "note": "In r²SCAN+rVV10, r²SCAN, PBEsol and LDA another form lies lower. In PBEsol and LDA its energies are single points with 20×20 k-points, which is finer than in most cases. Its own record lists a doubt.", "r²SCAN+rVV10": 427.0, "r²SCAN": 444.0, "PBEsol": 323.0, "HSE06": 416.0}], "agreement": {"margin": 2.0, "all methods": {"on_each_member's_sign": {"agree": 2, "disagree": 0}, "on_each_pair's_order": {"agree": 1, "disagree": 0}}, "r²SCAN against r²SCAN+rVV10": {"on_each_member's_sign": {"agree": 2, "disagree": 0}, "on_each_pair's_order": {"agree": 1, "disagree": 0}, "mean_difference": 19.5, "mean_absolute_difference_as_percent_of_the_mean_size": 4.4, "mean_absolute_difference_in_changes_between_members_as_percent_of_their_mean_size": 16.7}, "PBEsol against r²SCAN+rVV10": {"on_each_member's_sign": {"agree": 2, "disagree": 0}, "on_each_pair's_order": {"agree": 1, "disagree": 0}, "mean_difference": -117.0, "mean_absolute_difference_as_percent_of_the_mean_size": 26.5, "mean_absolute_difference_in_changes_between_members_as_percent_of_their_mean_size": 86.7}, "HSE06 against r²SCAN+rVV10": {"on_each_member's_sign": {"agree": 2, "disagree": 0}, "on_each_pair's_order": {"agree": 1, "disagree": 0}, "mean_difference": -10.5, "mean_absolute_difference_as_percent_of_the_mean_size": 2.4, "mean_absolute_difference_in_changes_between_members_as_percent_of_their_mean_size": 3.3}}}, {"quantity": "the barrier to uniform reversal with the lattice held, in meV per cell"}, {"quantity": "the energy with no polar shift over the polar form's, on that form's lattice, in meV per cell", "methods_and_checks": ["Plane-wave PAW DFT in VASP, for free-standing layers with static nuclei, each in its method's own structure. Any values in HSE06 or the RPA are instead single points on the r²SCAN+rVV10 structures. Each layer's type of structure is assumed, and it may never have been made in that form. The layer has two puckered planes, in a rectangular cell of 4 atoms. Its polar shift is the metals' along x (armchair), against the chalcogens that they face across the layer. The barrier is the top of the path over the polar form, with that form's lattice held. A free lattice could instead turn its polar axis by way of the form with the shift along the diagonal, which lies far lower. Polarisations, energies and gaps weren't checked against measurements. r²SCAN+rVV10's polar displacements are 21% off those measured in bulk crystals."], "members": [{"member": "SiGeSeTe (Si and Te above, Ge and Se below)", "note": "In r²SCAN+rVV10, r²SCAN, PBEsol and LDA another form lies lower. In r²SCAN+rVV10, PBEsol and LDA its energies are single points with 20×20 k-points, which is finer than in most cases. Its own record lists a doubt.", "r²SCAN+rVV10": 229.7, "r²SCAN": 339.96, "PBEsol": 30.96, "HSE06": 247.23}, {"member": "SiGeTe₂ (Si and Te above, Ge and Te below)", "note": "In r²SCAN+rVV10, r²SCAN, PBEsol and LDA another form lies lower. In PBEsol and LDA its energies are single points with 20×20 k-points, which is finer than in most cases. Its own record lists a doubt.", "r²SCAN+rVV10": 146.84, "r²SCAN": 211.1, "PBEsol": 25.66, "HSE06": 174.62}], "agreement": {"margin": 0.5, "all methods": {"on_each_member's_sign": {"agree": 2, "disagree": 0}, "on_each_pair's_order": {"agree": 1, "disagree": 0}}, "r²SCAN against r²SCAN+rVV10": {"on_each_member's_sign": {"agree": 2, "disagree": 0}, "on_each_pair's_order": {"agree": 1, "disagree": 0}, "mean_difference": 87.3, "mean_absolute_difference_as_percent_of_the_mean_size": 46.3, "mean_absolute_difference_in_changes_between_members_as_percent_of_their_mean_size": 55.5}, "PBEsol against r²SCAN+rVV10": {"on_each_member's_sign": {"agree": 2, "disagree": 0}, "on_each_pair's_order": {"agree": 1, "disagree": 0}, "mean_difference": -160.0, "mean_absolute_difference_as_percent_of_the_mean_size": 85.0, "mean_absolute_difference_in_changes_between_members_as_percent_of_their_mean_size": 93.6}, "HSE06 against r²SCAN+rVV10": {"on_each_member's_sign": {"agree": 2, "disagree": 0}, "on_each_pair's_order": {"agree": 1, "disagree": 0}, "mean_difference": 22.7, "mean_absolute_difference_as_percent_of_the_mean_size": 12.0, "mean_absolute_difference_in_changes_between_members_as_percent_of_their_mean_size": 12.4}}}, {"quantity": "the polar shift along x, in Å", "methods_and_checks": ["Plane-wave PAW DFT in VASP, for free-standing layers with static nuclei, each in its method's own structure. Any values in HSE06 or the RPA are instead single points on the r²SCAN+rVV10 structures. Each layer's type of structure is assumed, and it may never have been made in that form. The layer has two puckered planes, in a rectangular cell of 4 atoms. Its polar shift is the metals' along x (armchair), against the chalcogens that they face across the layer. The barrier is the top of the path over the polar form, with that form's lattice held. A free lattice could instead turn its polar axis by way of the form with the shift along the diagonal, which lies far lower. Polarisations, energies and gaps weren't checked against measurements. r²SCAN+rVV10's polar displacements are 21% off those measured in bulk crystals."], "members": [{"member": "SiGeSeTe (Si and Te above, Ge and Se below)", "note": "In r²SCAN+rVV10, r²SCAN, PBEsol and LDA another form lies lower. In r²SCAN+rVV10, PBEsol and LDA its energies are single points with 20×20 k-points, which is finer than in most cases. Its own record lists a doubt.", "r²SCAN+rVV10": 0.418, "r²SCAN": 0.484, "PBEsol": 0.235}, {"member": "SiGeTe₂ (Si and Te above, Ge and Te below)", "note": "In r²SCAN+rVV10, r²SCAN, PBEsol and LDA another form lies lower. In PBEsol and LDA its energies are single points with 20×20 k-points, which is finer than in most cases. Its own record lists a doubt.", "r²SCAN+rVV10": 0.355, "r²SCAN": 0.405, "PBEsol": 0.218}], "agreement": {"margin": 0.01, "all methods": {"on_each_member's_sign": {"agree": 2, "disagree": 0}, "on_each_pair's_order": {"agree": 1, "disagree": 0}}, "r²SCAN against r²SCAN+rVV10": {"on_each_member's_sign": {"agree": 2, "disagree": 0}, "on_each_pair's_order": {"agree": 1, "disagree": 0}, "mean_difference": 0.058, "mean_absolute_difference_as_percent_of_the_mean_size": 15.0, "mean_absolute_difference_in_changes_between_members_as_percent_of_their_mean_size": 25.4}, "PBEsol against r²SCAN+rVV10": {"on_each_member's_sign": {"agree": 2, "disagree": 0}, "on_each_pair's_order": {"agree": 1, "disagree": 0}, "mean_difference": -0.16, "mean_absolute_difference_as_percent_of_the_mean_size": 41.4, "mean_absolute_difference_in_changes_between_members_as_percent_of_their_mean_size": 73.0}}}, {"quantity": "the gap, in eV", "methods_and_checks": ["Plane-wave PAW DFT in VASP, for free-standing layers with static nuclei, each in its method's own structure. Any values in HSE06 or the RPA are instead single points on the r²SCAN+rVV10 structures. Each layer's type of structure is assumed, and it may never have been made in that form. The layer has two puckered planes, in a rectangular cell of 4 atoms. Its polar shift is the metals' along x (armchair), against the chalcogens that they face across the layer. The barrier is the top of the path over the polar form, with that form's lattice held. A free lattice could instead turn its polar axis by way of the form with the shift along the diagonal, which lies far lower. Polarisations, energies and gaps weren't checked against measurements. r²SCAN+rVV10's polar displacements are 21% off those measured in bulk crystals."], "members": [{"member": "SiGeSeTe (Si and Te above, Ge and Se below)", "note": "In r²SCAN+rVV10, r²SCAN, PBEsol and LDA another form lies lower. In r²SCAN+rVV10, PBEsol and LDA its energies are single points with 20×20 k-points, which is finer than in most cases. Its own record lists a doubt.", "r²SCAN+rVV10": 0.736, "r²SCAN": 0.85, "PBEsol": 0.251, "PBEsol with spin–orbit coupling": 0.212, "HSE06": 0.932}, {"member": "SiGeTe₂ (Si and Te above, Ge and Te below)", "note": "In r²SCAN+rVV10, r²SCAN, PBEsol and LDA another form lies lower. In PBEsol and LDA its energies are single points with 20×20 k-points, which is finer than in most cases. Its own record lists a doubt.", "r²SCAN+rVV10": 0.658, "r²SCAN": 0.752, "PBEsol": 0.407, "PBEsol with spin–orbit coupling": 0.382, "HSE06": 0.897}], "agreement": {"margin": 0.02, "all methods": {"on_each_member's_sign": {"agree": 2, "disagree": 0}, "on_each_pair's_order": {"agree": 0, "disagree": 1}}, "r²SCAN against r²SCAN+rVV10": {"on_each_member's_sign": {"agree": 2, "disagree": 0}, "on_each_pair's_order": {"agree": 1, "disagree": 0}, "mean_difference": 0.104, "mean_absolute_difference_as_percent_of_the_mean_size": 14.9, "mean_absolute_difference_in_changes_between_members_as_percent_of_their_mean_size": 25.6}, "PBEsol against r²SCAN+rVV10": {"on_each_member's_sign": {"agree": 2, "disagree": 0}, "on_each_pair's_order": {"agree": 0, "disagree": 1}, "mean_difference": -0.368, "mean_absolute_difference_as_percent_of_the_mean_size": 52.8, "mean_absolute_difference_in_changes_between_members_as_percent_of_their_mean_size": 300.0}, "PBEsol with spin–orbit coupling against r²SCAN+rVV10": {"on_each_member's_sign": {"agree": 2, "disagree": 0}, "on_each_pair's_order": {"agree": 0, "disagree": 1}, "mean_difference": -0.4, "mean_absolute_difference_as_percent_of_the_mean_size": 57.4, "mean_absolute_difference_in_changes_between_members_as_percent_of_their_mean_size": 317.9}, "HSE06 against r²SCAN+rVV10": {"on_each_member's_sign": {"agree": 2, "disagree": 0}, "on_each_pair's_order": {"agree": 1, "disagree": 0}, "mean_difference": 0.218, "mean_absolute_difference_as_percent_of_the_mean_size": 31.2, "mean_absolute_difference_in_changes_between_members_as_percent_of_their_mean_size": 55.1}}}]}